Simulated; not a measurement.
{"property": "formation energy and charge levels of a defect in a 2D semiconductor or insulator", "host": "monolayer SnS (puckered)", "formula": "SnS", "defect": "Au on a site of S", "symbol": "Au_S", "series": ["Atoms on a site of S, in monolayer SnS, with what is put in changing", "Monolayers with Au on the site of an anion, with the host changing"], "method": "Plane-wave PAW DFT in our DFT code, on a free-standing monolayer that repeats only in its plane, with no symmetry and no vibrations. r²SCAN+rVV10 made 61 rough relaxations in a cell of 48 sites at one k-point, from different sites, remade bonds, random moves and net spins, and from the lowest neutral shapes among 120 relaxations in a learned potential. The search had no starts from the learned potential PET-MAD. In 3,051 other cases its starts gave a neutral form over 0.1 eV (4% of a typical gap) below the other first starts' in 1.0%, and such a form of another defect in 2.4%. That test covered only neutral states. r²SCAN+rVV10 relaxed the lowest few at each charge in the main cell of 100 sites at Γ, and HSE06, which has no dispersion here, relaxed the lowest few of those, and each charge's shape at the next. r²SCAN+rVV10 also tried HSE06's lowest. rev-vdW-DF2 relaxed only r²SCAN+rVV10's lowest, or failing that HSE06's. Each of these three functionals has its own lattice, which is held. Forces were brought under 0.025 eV/Å. The charges from −2 to +2 were tried. The screened hybrid is a single point on HSE06's structure. It is r²SCAN with a share of exact exchange that follows the sheet's calculated screening, from 10% at short range to 100% at long range. Spin–orbit coupling is only in the values that name it, which are single points with any moment along the normal. Each listed charge's lowest state in the main cell was tested by our DFT code's search for lower electronic states. A charged cell is corrected to a lone defect by our own form of the dielectric-slab correction (after Komsa and others, Phys. Rev. X 4, 031044), with r²SCAN+rVV10's static polarisabilities and the far atoms' potentials.", "lab_check_and_known_error": "This kind missed its lab check for levels, sites and ionisation energies, and passed it for the type of doping. The levels were measured by tunnelling in Mo and W dichalcogenides on substrates, while these sheets are free, and are themselves uncertain by 0.1 to 0.35 eV. With spin–orbit shifts added, HSE06's one-electron levels missed 21 measured depths by 0.30 eV on average (14% of the gap, against a mark of 10%), mostly by being shallower, and ordered 87% of clearly different pairs rightly. Its charge transition levels missed 12 by 0.29 eV (15%), the screened hybrid's by 0.27 (14%), and both ordered only 55% rightly. HSE06 had the measured type of doping in 24 of 26 cases, and the site, shape or spin in 10 of 14, some of them measured on thicker crystals, and two hosts' ionisation energies missed by 3% on average. Before doubtful measurements were set aside those were 25 of 29, 10 of 15 and, for three hosts, 6%. No formation energy was checked against a measurement. In r²SCAN+rVV10, and mostly in Mo and W dichalcogenides, a cell about twice as large moved formation energies and levels by 0.02 eV on average (under 1% of the mean energy or gap), though a shallow carrier's can move by 0.2. In that functional VASP repeated 49 formation energies to 0.02 eV on average (0.7% of their mean size), and 99 levels to under 0.01 eV (0.3% of the gap). In 59 cases from across this kind, a search with three times the starts found an HSE06 state that was over 0.1 eV lower (4% of a typical gap) at 10 of 195 charges, by up to 0.85 eV, though at none in a Mo or W dichalcogenide.", "definitions": "A defect counts as named while its guests stay near their sites and no other atom leaves its own by most of a bond. Other defects of the same atoms, such as swaps, weren't searched in full. Charge transition levels are thermodynamic, between the lowest shapes and spins found at each charge, and include the weakly screened energy of charging a sheet in vacuum. Of the band gaps, only the screened hybrid's and G₀W₀'s have that energy too, so a level just beyond another method's edge (a negative depth) can be inside a free sheet's gap. The screened hybrid's depths can be a few tenths of an eV too large, as its gap is mostly wider than G₀W₀'s and lacks spin–orbit coupling. A substrate or a dielectric would narrow the gap, and make donors and acceptors shallower. A carrier spreads over the cell if its mean weight on the outer half of the atoms is over 60% of that on all. A charge that is only such a carrier isn't counted, and a method that doesn't hold a charge has no value for its levels. A defect that is positive at mid-gap acts as a donor, and one that is negative as an acceptor, while a neutral one may still be a deep trap. There two charges are given where a level lies within 0.1 eV, and a neutral defect's spread carrier counts as given up. The screening length is 2π times the in-plane polarisability. One-electron levels are Kohn–Sham eigenvalues above that method's valence band, aligned by the far atoms with no charge correction. They're among the ten bands on either side of the last filled one, less those that spread over the cell. Without spin or spin–orbit coupling each holds two electrons. HSE06's solid reservoirs have r²SCAN+rVV10's cells, which are scaled to its own minimum unless they hold layers, chains or molecules. In a limit that is rich in one of the host's elements, the monolayer sets the other's, and no further compound is considered. A method in which the monolayer is unstable against its elements has no such limits. Heights count from the bent sheet, and nearest atoms are in Å from the defect's middle, with z along the normal. Moments are Hirshfeld's. A small v is a vacancy.", "notes": ["Au_S(-2) fits the model of its charge poorly, so its correction is less sure.", "At the charge +2, r²SCAN+rVV10 didn't hold a further hole at the defect.", "In the screened hybrid the charge -2 is stable over less than 0.15 eV, which is within the method's error."], "host_values": {"lattice_constants_Å": {"HSE06": [3.965, 4.439], "r²SCAN+rVV10": [3.959, 4.353], "rev-vdW-DF2": [4.053, 4.243]}, "bonds_in_HSE06_Å": {"Sn–S": [2.57, 2.66]}, "band_gap_eV": {"HSE06": 2.23, "screened hybrid": 3.08, "r²SCAN+rVV10": 1.87, "rev-vdW-DF2": 1.51, "r²SCAN+rVV10 with spin–orbit coupling": 1.79, "G₀W₀ from r²SCAN, on HSE06's structure": 3.07}, "valence_band_from_the_vacuum_eV": {"HSE06": -5.21, "screened hybrid": -5.67, "r²SCAN+rVV10": -4.95, "rev-vdW-DF2": -4.79, "r²SCAN+rVV10 with spin–orbit coupling": -4.96}, "static_screening_length_in_r²SCAN+rVV10_Å": 79.6, "carriers_trapped_by_the_perfect_sheet": {"about": "In the same cells and methods, the sheet with no defect was searched for a pair of holes or of electrons that traps itself, from joined atoms and broken bonds, and in HSE06 for a single carrier, from a few distortions. A positive depth means that they are lower trapped than in the band, and a negative one that the state is metastable. No barrier to trapping was calculated, and none of this was checked against a measurement.", "states": [{"carriers": "an electron", "structure_in_HSE06": "Of the host's atoms, these have drawn together: S–Sn from 3.37 to 2.67 Å. Of the host's atoms, these have drawn apart: S–Sn from 2.66 to 3.12 Å, S–Sn from 2.66 to 3.15 Å and S–Sn from 2.66 to 3.26 Å. The sheet bends by 0.3 Å across the cell. The largest moment is 0.31 μB, on Sn.", "transition": "(0/-1)", "below_the_conduction_band_eV": {"HSE06": -0.44, "screened hybrid": -0.01}}, {"carriers": "two electrons", "structure_in_HSE06": "Of the host's atoms, these have drawn together: S–Sn from 3.37 to 2.61 Å, S–Sn from 3.37 to 2.69 Å, S–Sn from 3.37 to 2.75 Å and Sn–Sn from 4.16 to 3.01 Å. Of the host's atoms, these have drawn apart: S–Sn from 2.66 to 3.18 Å, S–Sn from 2.66 to 3.24 Å and S–Sn from 2.66 to 3.52 Å. The sheet bends by 0.4 Å across the cell.", "transition": "(0/-2)", "below_the_conduction_band_eV": {"HSE06": -0.16, "screened hybrid": 0.28, "r²SCAN+rVV10": -0.3}}, {"carriers": "a hole", "structure_in_HSE06": "No bond is made or broken. The sheet bends by 0.2 Å across the cell. The largest moment is 0.32 μB, on Sn.", "transition": "(+1/0)", "above_the_valence_band_eV": {"HSE06": -0.15, "screened hybrid": 0.23}}, {"carriers": "two holes", "structure_in_HSE06": "Of the host's atoms, these have drawn together: S–Sn from 3.37 to 2.60 Å (×2). Of the host's atoms, these have drawn apart: S–Sn from 2.66 to 3.47 Å (×2). The sheet bends by 0.5 Å across the cell.", "transition": "(+2/0)", "above_the_valence_band_eV": {"HSE06": -0.08, "screened hybrid": 0.26, "r²SCAN+rVV10": -0.36}}]}, "formation_energy_eV_per_formula_unit": {"HSE06": -0.82, "r²SCAN+rVV10": -0.77, "rev-vdW-DF2": -0.83}}, "formation_energy_when_neutral_eV": {"from fcc Au and α-S": {"HSE06": 1.98, "r²SCAN+rVV10": 2.08, "rev-vdW-DF2": 1.82}, "on the two limits": "They are lower bounds, since a guest's own compounds with the host's elements may form first, which can raise them by several eV.", "Sn-rich, with Au from fcc Au": {"HSE06": 1.17, "r²SCAN+rVV10": 1.32, "rev-vdW-DF2": 0.98}, "S-rich, with Au from fcc Au": {"HSE06": 1.98, "r²SCAN+rVV10": 2.08, "rev-vdW-DF2": 1.82}}, "charge_with_the_Fermi_level_at_mid_gap": {"HSE06": "+1", "screened hybrid": "+1", "r²SCAN+rVV10": "+1", "rev-vdW-DF2": "+1"}, "charges_stable_within_the_gap": {"HSE06": [1, 0, -1], "screened hybrid": [1, 0, -1, -2]}, "charge_transition_levels": [{"transition": "(+1/0)", "from_the_vacuum_eV": {"HSE06": -3.86, "screened hybrid": -3.98, "r²SCAN+rVV10": -3.89, "rev-vdW-DF2": -3.78, "r²SCAN+rVV10 with spin–orbit coupling": -3.96}, "above_the_valence_band_eV": {"HSE06": 1.35, "screened hybrid": 1.69, "r²SCAN+rVV10": 1.06, "rev-vdW-DF2": 1.01, "r²SCAN+rVV10 with spin–orbit coupling": 1.0}, "below_the_conduction_band_eV": {"HSE06": 0.88, "screened hybrid": 1.39, "r²SCAN+rVV10": 0.81, "rev-vdW-DF2": 0.5, "r²SCAN+rVV10 with spin–orbit coupling": 0.78}}, {"transition": "(0/-1)", "from_the_vacuum_eV": {"HSE06": -3.51, "screened hybrid": -3.56, "r²SCAN+rVV10": -3.51, "rev-vdW-DF2": -3.56, "r²SCAN+rVV10 with spin–orbit coupling": -3.55}, "above_the_valence_band_eV": {"HSE06": 1.7, "screened hybrid": 2.12, "r²SCAN+rVV10": 1.44, "rev-vdW-DF2": 1.24, "r²SCAN+rVV10 with spin–orbit coupling": 1.41}, "below_the_conduction_band_eV": {"HSE06": 0.53, "screened hybrid": 0.97, "r²SCAN+rVV10": 0.42, "rev-vdW-DF2": 0.27, "r²SCAN+rVV10 with spin–orbit coupling": 0.38}}, {"transition": "(-1/-2)", "from_the_vacuum_eV": {"HSE06": -2.95, "screened hybrid": -3.06, "r²SCAN+rVV10": -2.96, "rev-vdW-DF2": -2.88, "r²SCAN+rVV10 with spin–orbit coupling": -3.02}, "above_the_valence_band_eV": {"HSE06": 2.27, "screened hybrid": 2.61, "r²SCAN+rVV10": 1.99, "rev-vdW-DF2": 1.91, "r²SCAN+rVV10 with spin–orbit coupling": 1.94}, "below_the_conduction_band_eV": {"HSE06": -0.03, "screened hybrid": 0.47, "r²SCAN+rVV10": -0.12, "rev-vdW-DF2": -0.4, "r²SCAN+rVV10 with spin–orbit coupling": -0.16}, "notes_on_the_results": {"caution": ["In HSE06 and the screened hybrid the perfect sheet's own level for trapped electrons is deeper than this one or within 0.2 eV of it, so in this step the defect holds them little better, if at all."]}}], "agreement_of_the_methods": "HSE06, r²SCAN+rVV10 and rev-vdW-DF2 agree on the sign of the formation energy from the elements, and span 0.26 eV, or 12% of the largest. HSE06, screened hybrid, r²SCAN+rVV10 and rev-vdW-DF2 agree on its charge at mid-gap. From the vacuum, the 4 functionals' (+1/0) levels span 0.20 eV, or 9% of HSE06's gap. From the vacuum, the 4 functionals' (0/-1) levels span 0.05 eV, or 2% of HSE06's gap. From the vacuum, the 4 functionals' (-1/-2) levels span 0.18 eV, or 8% of HSE06's gap.", "states": [{"charge": 1, "method": "HSE06", "net_spin_μB": 0, "structure": "One Au lies 0.32 Å outwards and 0.26 Å sideways from a site of S, with 5 Sn at 2.79, 2.86 (×2) and 2.96 (×2) Å. The sheet bends by 0.3 Å across the cell.", "Bader_charges_e": ["Au -0.63"], "one_electron_levels_in_the_gap_eV": {"HSE06": ["1.91: empty, 58% on Sn, 29% on S, 14% on Au", "1.99: empty, 57% on Sn, 28% on S, 15% on Au"], "r²SCAN+rVV10 with spin–orbit coupling": ["1.42 (×2): empty", "1.59 (×2): empty"]}, "charge_correction_eV": 0.51, "nearest_atoms": ["Au 0.00 0.00 1.17", "Sn 2.01 2.04 1.19", "Sn -2.01 2.04 1.19", "Sn 0.00 -0.14 -1.62", "Sn -1.89 -2.28 1.09", "Sn 1.89 -2.29 1.09", "S -1.98 -1.88 -1.42", "S 1.98 -1.88 -1.42", "S 1.97 2.50 -1.29", "S -1.97 2.51 -1.28", "S 3.95 0.33 0.87", "S -3.95 0.33 0.87"]}, {"charge": 0, "method": "HSE06", "net_spin_μB": 1, "structure": "One Au lies 0.28 Å outwards and 0.32 Å sideways from a site of S, with 5 Sn at 2.76, 2.80 (×2), 2.88 and 2.93 Å. The sheet bends by 0.2 Å across the cell.", "largest_moments_μB": ["Sn 0.34", "Au 0.14", "Sn 0.12", "Sn 0.05"], "Bader_charges_e": ["Au -0.77"], "one_electron_levels_in_the_gap_eV": {"HSE06": ["1.15: up, filled, 58% on Sn, 27% on S, 16% on Au", "1.95: up, empty, 58% on Sn, 28% on S, 14% on Au", "1.88: down, empty, 60% on Sn, 26% on S, 14% on Au", "2.04: down, empty, 57% on Sn, 28% on S, 15% on Au"], "r²SCAN+rVV10 with spin–orbit coupling": ["0.96: filled", "1.40: empty", "1.51: empty", "1.61: empty"]}, "nearest_atoms": ["Au 0.00 0.00 1.22", "Sn -2.05 1.90 1.29", "Sn -0.22 -0.23 -1.52", "Sn 1.94 1.99 1.53", "Sn 1.75 -2.29 1.10", "Sn -1.95 -2.19 1.14", "S 1.90 2.52 -0.99", "S -2.05 2.49 -1.16", "S 1.86 -1.89 -1.40", "S 3.89 0.28 0.98", "S -2.18 -1.97 -1.40"], "next_states_found": [{"higher_by_eV": {"HSE06": 0.03}, "net_spin_μB": 1, "structure": "One Au lies 0.23 Å outwards and 0.29 Å sideways from a site of S, with 5 Sn at 2.76, 2.82 (×2) and 2.92 (×2) Å. The sheet bends by 0.2 Å across the cell."}]}, {"charge": -1, "method": "HSE06", "net_spin_μB": 0, "structure": "One Au lies 0.17 Å outwards and 0.24 Å sideways from a site of S, with 5 Sn at 2.74, 2.79 (×2), 2.85 and 2.91 Å. Of the host's atoms, these have drawn apart: S–Sn from 2.66 to 3.24 Å. The sheet bends by 0.2 Å across the cell.", "Bader_charges_e": ["Au -0.87"], "one_electron_levels_in_the_gap_eV": {"HSE06": ["1.09: filled, 61% on Sn, 26% on S, 13% on Au", "1.99: empty, 57% on Sn, 27% on S, 16% on Au"], "r²SCAN+rVV10 with spin–orbit coupling": ["0.93 (×2): filled", "1.55 (×2): empty"]}, "charge_correction_eV": 0.5, "nearest_atoms": ["Au 0.00 0.00 1.16", "Sn -1.88 2.02 1.54", "Sn -0.16 -0.54 -1.52", "Sn 1.85 2.03 1.65", "Sn -1.76 -2.24 1.10", "Sn 1.73 -2.34 1.07", "S -2.00 2.45 -0.96", "S 1.91 2.47 -0.89", "S 3.86 0.17 1.01", "S 1.96 -2.11 -1.44", "S -3.99 0.16 0.98"], "next_states_found": [{"higher_by_eV": {"HSE06": 0.05}, "net_spin_μB": 2, "structure": "One Au lies 0.31 Å outwards and 0.29 Å sideways from a site of S, with 5 Sn at 2.71, 2.77 (×2) and 2.85 (×2) Å. The sheet bends by 0.2 Å across the cell."}]}, {"charge": -2, "method": "HSE06", "net_spin_μB": 1, "structure": "One Au lies 0.27 Å outwards and 0.22 Å sideways from a site of S, with 5 Sn at 2.70, 2.74 (×2), 2.81 and 2.83 Å. Of the host's atoms, these have drawn apart: S–Sn from 2.66 to 3.26 Å and S–Sn from 2.66 to 3.33 Å. The sheet bends by 0.3 Å across the cell.", "largest_moments_μB": ["Sn 0.23", "Sn 0.14", "Au 0.14", "Sn 0.13", "Sn 0.08"], "Bader_charges_e": ["Au -1.02"], "one_electron_levels_in_the_gap_eV": {"HSE06": ["1.02: up, filled, 61% on Sn, 25% on S, 14% on Au", "1.27: up, filled, 60% on Sn, 24% on S, 16% on Au", "1.22: down, filled, 61% on Sn, 24% on S, 15% on Au", "1.92: down, empty, 61% on Sn, 24% on S, 15% on Au"], "r²SCAN+rVV10 with spin–orbit coupling": ["0.85: filled", "1.01: filled", "1.10: filled", "1.50: empty"]}, "charge_correction_eV": 2.04, "nearest_atoms": ["Au 0.00 0.00 1.51", "Sn -0.07 -0.50 -1.14", "Sn -2.04 1.80 1.84", "Sn 2.01 1.81 1.92", "Sn 1.68 -2.25 1.39", "Sn -1.75 -2.21 1.38", "S 1.95 2.37 -0.62", "S -2.02 2.37 -0.68", "S 2.02 -2.12 -1.14", "S -2.14 -2.14 -1.14"]}], "run_times": ["r²SCAN+rVV10 single point in our DFT code (48 atoms): 20 s on 4 vCPUs (AMD EPYC).", "r²SCAN+rVV10 rough relaxations of the search, up to eight in turn, in our DFT code, 15 runs (48 atoms): 68 to 2,315 s each on 4 vCPUs (AMD EPYC 9755).", "relaxations with a learned potential, and not DFT (48 atoms): 5 s on one shared H100.", "r²SCAN+rVV10 single point in our DFT code, 6 runs (100 atoms): 27 to 182 s each on 16 vCPUs (AMD EPYC, AMD EPYC 9755).", "r²SCAN+rVV10 relaxation in our DFT code, 9 runs (100 atoms): 132 to 326 s each on 16 vCPUs (AMD EPYC 9755).", "HSE06 single point in our DFT code (100 atoms): 14 s on one H100.", "HSE06 relaxation in our DFT code, 14 runs (100 atoms): 13 to 40 s each on one H100.", "HSE06 search for a lower electronic state in our DFT code, 4 runs (100 atoms): 32 to 42 s each on one H100.", "r²SCAN+rVV10 search for a lower electronic state in our DFT code, 4 runs (100 atoms): 261 to 395 s each on 16 vCPUs (AMD EPYC 9755, Intel Xeon 6975P-C).", "screened hybrid single point in our DFT code (100 atoms): 29 s on one H100.", "screened hybrid single point with a search for a lower electronic state in our DFT code, 4 runs (100 atoms): 37 to 100 s each on one H100.", "rev-vdW-DF2 single point in our DFT code (100 atoms): 29 s on 16 vCPUs (AMD EPYC).", "rev-vdW-DF2 relaxation with a search for a lower electronic state in our DFT code, 4 runs (100 atoms): 136 to 326 s each on 16 vCPUs (AMD EPYC 9755).", "r²SCAN+rVV10 spin–orbit single point in our DFT code (100 atoms): 15 s on one H200.", "r²SCAN+rVV10 spin–orbit single point with a search for a lower electronic state in our DFT code, 4 runs (100 atoms): 16 to 28 s each on one H100."]}